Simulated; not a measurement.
{"formula": "K4Ac3PuTe8", "space_group": "R-3m", "property": "magnetic ground state among collinear orders", "method": {"name": "r²SCAN+rVV10", "program": "dft", "known_error": "On compounds of Ce, Yb and the actinides in our tests, it told rightly whether a magnet has a net moment or is an antiferromagnet in 29 of 41, and gave moments to 30 of 43 that have no magnetic order."}, "notes": ["The moments are spins alone, and a site's is that within a sphere whose radius is about 0.4 of its atom's shortest bond.", "The values with spin–orbit coupling rest on a further run, with no atom moved and the spins started along c. All the others leave it out. A small change in an actinide's spin doesn't show that the coupling matters little.", "A partly filled 5f shell has several states in r²SCAN, and a calculation can end in one that is up to 0.1 eV per atom above the lowest, with another gap and another ranking of the magnetic orders.", "The moments on plutonium are the spins alone, without the orbital moment, which opposes the spin and is usually as large or larger. The real moments on plutonium, and their order, may be quite different, or they may vanish. With five 5f electrons plutonium's real moment is about 1 μB at most, and with six it is zero, so a larger spin here doesn't mean a larger real moment.", "With moments on an open 5f shell, the gap in r²SCAN+rVV10 was typically one to two thirds of HSE06's in our tests, both without spin–orbit coupling, which may narrow them."], "caution": "Some of these results are doubtful; see the notes after them.", "values": {"magnetic_order": "ferromagnetic", "kind_of_order_is_decided_in_this_method": false, "net_moment_μB_per_formula_unit": 5.0, "magnetisation_T": 0.092, "site_moments_μB": {"Pu": 5.0}, "with_spin_orbit": {"sizes_of_spin_moments_μB": {"Pu": 4.82}, "net_spin_moment_μB_per_formula_unit": 4.87}, "without_it_on_the_same_k_points": {"sizes_of_spin_moments_μB": {"Pu": 5.0}, "net_spin_moment_μB_per_formula_unit": 5.0}, "list_of_orders_from_another_structure_or_filling": [{"order": "spins opposed in none of the Pu–Pu pairs at 9.53 Å and all at 9.78 Å", "energy_meV_per_magnetic_atom": -0.4}, {"order": "parallel spins", "energy_meV_per_magnetic_atom": 0}, {"order": "spins opposed in 2/3 of the Pu–Pu pairs at 9.53 Å and 1/3 at 9.78 Å", "energy_meV_per_magnetic_atom": 0.3}, {"order": "spins opposed in 2/3 of the Pu–Pu pairs at 9.53 Å and 2/3 at 9.78 Å", "energy_meV_per_magnetic_atom": 0.4}]}, "structure": {"cell": {"a": 9.529, "c": 24.261}, "sites": [["K", "3a", 0, 0, 0], ["K", "9e", 0.5, 0, 0], ["Ac", "9d", 0.5, 0, 0.5], ["Pu", "3b", 0, 0, 0.5], ["Te", "6c", 0, 0, 0.2434], ["Te", "18h", 0.1608, 0.8392, 0.5741]], "relaxed_in": "r²SCAN+rVV10", "starting_structure": "a calculated one from the Alexandria database"}, "ground_state": {"method": "r²SCAN+rVV10", "program": "dft", "energy_above_hull_meV_per_atom": 6}, "notes_on_the_results": {"notes": ["By their coarse meshes of k-points, the list's energies can be several meV off.", "The runs in the list of orders had another structure, spin state or filling of the orbitals than the ground state, so their energies don't measure the coupling of its spins.", "The magnetic order is undecided, since the lowest states are too close to rank with confidence. One of them has opposed spins and no net moment, and the values are for another. The spins lie 9.5 Å or more apart and hardly couple, so they would be paramagnetic at all but the lowest temperatures.", "This is the lowest state found from ten collinear starts. The list's distances and energies, per Pu, are from rougher runs with fewer k-points, on one structure close to the final one. With the two compared states relaxed and with the full k-points, the best other state lies 0.1 meV per Pu higher. In the rougher runs, an opposed order at +0.4 meV per Pu has a gap in r²SCAN+rVV10 that is 0.09 eV wider than parallel spins'.", "Parallel spins gain 232 meV per Pu on leaving the crystal's symmetry, under which the electrons share a degenerate level's orbitals equally. That comes from filling some of those orbitals rather than others, together with the distortion, and mostly from the filling if the atoms hardly move.", "Spin–orbit coupling, which the search of orders leaves out, splits an f shell's levels by itself, so the real crystal may gain nothing by distorting."]}}